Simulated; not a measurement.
{"material": "amorphous Hf₀.₇Al₀.₃O₁.₈₅ on monolayer MoS₂", "family": "amorphous insulators on monolayer channels", "design": {"channel": "MoS2", "host": "Hf", "guest": "Al", "share": 0.3, "nitrogen": 0}, "what": "one periodic stack of amorphous Hf₀.₇Al₀.₃O₁.₈₅ and monolayer MoS₂, with two interfaces", "formula": "Al12Hf28Mo12H8O78S24", "method": "A stack is periodic, with one perfect trigonal prismatic sheet of 12 formula units between the two faces of a film of the insulator. The film was melted and quenched alone by the learned potential PET-MAD, with every mass set to 25 u, and four hydrogens on each face, which extra anions balance (two H₂O in an oxide). Restraints kept it within 21 Å, the anions apart, and each hydrogen on an anion near its face. That potential, with D3's dispersion, laid the sheet on the film and set the stack's height. Then r²SCAN+rVV10 relaxed its atoms for up to about eight steps at Γ, and r²SCAN at one other k-point lined up the sheet and the film's middle by the potentials at their atoms. The insulator's edges are medians over 6 cells of the glass alone, which PET-MAD quenched and r²SCAN relaxed. They are from PBE0 with 1/ε∞ of exact exchange, in one snapshot of PET-MAD's zero-point and 300 K vibrations. The sheet is cut from the 2H crystal, as r²SCAN+rVV10 relaxes that. Its edges are the free sheet's in HSE06, each moved as spin–orbit coupling moves r²SCAN's. The code is our DFT code, but for the crystal, the spin–orbit shifts and the glass's ε∞, which are VASP's.", "check_against_measurements": {"summary": "This method failed its check, against 20 barriers for holes by photoemission on MoS₂ and WS₂ of one or more layers. A change of insulator was 1.31 eV off (root mean square), where 0.5 was allowed and predicting no change gives 1.28. The values were 1.0 eV off, and the worst, one each of TiO₂ and ZnO, 2.5 eV. Three changes of channel on silica were 0.95 eV off, against 0.57. Six conduction edges by internal photoemission were from 0.4 eV too low to 1.4 eV too high. These figures are from before hydrogen was tethered to the anions in the melt. The channel's gap, which the barrier for electrons subtracts, is unchecked, as are the density, the permittivity and the bonds.", "properties": {}}, "caveats": ["The barriers rest on the dipoles of the film's faces, which the potential and the assumed amount of hydrogen set, and the standard errors leave that out. The potential feels no long-range field, and nothing keeps a film unpolarised. So a stack's barriers are for the film's middle, between faces whose own can differ by 2 eV. An insulator that is grown on a sheet may meet it quite differently, and its screening of the sheet's gap isn't included.", "A stack has a gap if r²SCAN gives it over 0.3 eV at its one k-point. The others are averaged in, and the mean is unsound if they are the majority.", "By our own rule, a cell is partly crystallised if its cations' strongest Bragg peak is over half a perfect crystal's. Glassy ones have 0.15 to 0.4 of it, and some lie between.", "The hybrid's gaps of these glasses can miss those of real films by about 2 eV either way. Silica's is 9.9 eV against a measured 8.9 (Afanas'ev and Stesmans, 2000).", "The quick quench leaves defects in some films, such as molecules of water, or silicon with under four anions."], "against_photoemission": "This very pair wasn't compared. In the check's Hf₀.₆₄Al₀.₃₆O₁.₈₂ on multilayer MoS₂, the barrier for holes is 0.34 eV below one group's measured value. This design may miss by another amount.", "this_stack": {"electron_barrier_ev": 2.037, "hole_barrier_ev": 2.251, "r2scan_gap_at_one_k_point_ev": 2.135}, "mean_of_all_stacks": {"electron_barrier_ev": 2.3, "hole_barrier_ev": 1.988, "percent_with_a_gap": 100.0}, "partly_crystallised": false, "strongest_bragg_peak_of_the_cations": 0.304, "closest_pair_across_without_hydrogen": {"atoms": "S–O", "angstrom": 2.89}, "hydrogens_on_no_anion": 0, "oxygens_with_two_or_more_hydrogens": 1, "quench_ps": 13.8, "structure_from_learned_potential": {"lattice_angstrom": [[11.0, 0.0, 0.0], [-5.5, 9.526, 0.0], [0.0, 0.0, 25.251]], "sites_fractional": [["Mo", 0.1587, 0.6521, 0.0563], ["S", 0.8259, 0.3204, 0.9949], ["S", 0.8266, 0.3198, 0.118], ["Mo", 0.3268, 0.9881, 0.0564], ["S", 0.9919, 0.6531, 0.9951], ["S", 0.9931, 0.6525, 0.1184], ["Mo", 0.1599, 0.1525, 0.0565], ["S", 0.8238, 0.8166, 0.9966], ["S", 0.8261, 0.8199, 0.1189], ["Mo", 0.3257, 0.486, 0.0564], ["S", 0.9928, 0.1524, 0.9951], ["S", 0.9932, 0.1539, 0.1179], ["Mo", 0.4936, 0.82, 0.0563], ["S", 0.1591, 0.4858, 0.9945], ["S", 0.1583, 0.485, 0.1175], ["Mo", 0.4936, 0.3199, 0.0568], ["S", 0.1594, 0.9857, 0.9952], ["S", 0.1602, 0.987, 0.1183], ["Mo", 0.6585, 0.6519, 0.0577], ["S", 0.3269, 0.3193, 0.9951], ["S", 0.3263, 0.32, 0.1181], ["Mo", 0.8258, 0.9858, 0.0569], ["S", 0.4939, 0.653, 0.9953], ["S", 0.4913, 0.6532, 0.1184], ["Mo", 0.6597, 0.1537, 0.0565], ["S", 0.3263, 0.8204, 0.9949], ["S", 0.3268, 0.8212, 0.1169], ["Mo", 0.826, 0.4862, 0.0569], ["S", 0.4934, 0.1542, 0.995], ["S", 0.4936, 0.1539, 0.1181], ["Mo", 0.9929, 0.8192, 0.0571], ["S", 0.6598, 0.487, 0.9957], ["S", 0.6597, 0.4858, 0.1187], ["Mo", 0.9923, 0.3195, 0.0561], ["S", 0.6604, 0.9871, 0.995], ["S", 0.6593, 0.9871, 0.118], ["O", 0.8474, 0.7411, 0.7984], ["O", 0.0603, 0.6331, 0.3154], ["O", 0.6542, 0.2211, 0.5555], ["O", 0.2008, 0.4626, 0.4292], ["O", 0.9184, 0.9718, 0.3312], ["Al", 0.2729, 0.4541, 0.6526], ["Hf", 0.5464, 0.4197, 0.4444], ["O", 0.6641, 0.8605, 0.6266], ["O", 0.1354, 0.8393, 0.7012], ["O", 0.6036, 0.6047, 0.4061], ["O", 0.8996, 0.7852, 0.5091], ["O", 0.7114, 0.6095, 0.5972], ["O", 0.1694, 0.1894, 0.5287], ["Al", 0.9396, 0.9099, 0.8321], ["O", 0.5931, 0.3776, 0.6648], ["Hf", 0.4727, 0.4967, 0.5669], ["O", 0.8343, 0.3503, 0.7309], ["Hf", 0.3276, 0.844, 0.4629], ["Hf", 0.5268, 0.8594, 0.5646], ["Al", 0.7346, 0.4403, 0.7557], ["O", 0.4088, 0.1246, 0.6869], ["O", 0.1605, 0.7349, 0.6091], ["O", 0.967, 0.1654, 0.4712], ["O", 0.2484, 0.5651, 0.3325], ["O", 0.9721, 0.9285, 0.8993], ["Hf", 0.569, 0.0871, 0.7309], ["O", 0.3365, 0.599, 0.7073], ["O", 0.8682, 0.1519, 0.6186], ["Hf", 0.9726, 0.1426, 0.5532], ["O", 0.987, 0.3468, 0.5496], ["O", 0.7332, 0.4858, 0.4833], ["Hf", 0.3505, 0.1373, 0.3894], ["O", 0.7638, 0.2489, 0.4536], ["Al", 0.2992, 0.1385, 0.5335], ["O", 0.9751, 0.2242, 0.7058], ["O", 0.1324, 0.7104, 0.4308], ["Al", 0.8068, 0.0567, 0.8039], ["O", 0.5451, 0.7388, 0.332], ["Al", 0.054, 0.9631, 0.3684], ["O", 0.9415, 0.9701, 0.6016], ["O", 0.1475, 0.1092, 0.4103], ["Al", 0.2626, 0.8968, 0.5768], ["O", 0.4111, 0.9929, 0.4034], ["O", 0.3743, 0.2081, 0.4664], ["O", 0.4076, 0.4491, 0.488], ["O", 0.2528, 0.138, 0.7535], ["O", 0.2463, 0.2853, 0.6758], ["O", 0.4455, 0.2937, 0.5672], ["O", 0.8444, 0.5897, 0.7068], ["Hf", 0.7494, 0.2902, 0.3729], ["O", 0.2262, 0.6398, 0.2216], ["O", 0.0826, 0.3829, 0.7963], ["Hf", 0.1895, 0.0355, 0.6801], ["O", 0.0043, 0.0088, 0.706], ["Hf", 0.1464, 0.561, 0.5683], ["O", 0.4666, 0.5348, 0.6463], ["Hf", 0.1999, 0.2818, 0.4541], ["O", 0.5773, 0.2634, 0.7641], ["Al", 0.9116, 0.3616, 0.7955], ["O", 0.7047, 0.9298, 0.4012], ["O", 0.0945, 0.8912, 0.809], ["O", 0.2626, 0.9566, 0.511], ["Hf", 0.8187, 0.3754, 0.526], ["Hf", 0.8366, 0.0081, 0.6759], ["Hf", 0.9982, 0.7066, 0.7632], ["O", 0.8839, 0.5106, 0.8038], ["O", 0.4206, 0.8925, 0.7161], ["O", 0.4046, 0.7452, 0.4148], ["Hf", 0.9339, 0.6687, 0.4594], ["Hf", 0.4411, 0.3208, 0.7283], ["Hf", 0.2549, 0.7369, 0.6843], ["O", 0.0017, 0.5759, 0.5161], ["O", 0.3466, 0.8509, 0.3077], ["O", 0.4557, 0.6644, 0.8183], ["Al", 0.523, 0.7118, 0.6674], ["O", 0.359, 0.3625, 0.39], ["Hf", 0.5198, 0.9042, 0.3591], ["Hf", 0.7404, 0.7721, 0.3597], ["O", 0.1587, 0.6527, 0.758], ["Hf", 0.1183, 0.2218, 0.7535], ["O", 0.7447, 0.8875, 0.8296], ["Hf", 0.7854, 0.8003, 0.5645], ["O", 0.3145, 0.7319, 0.5296], ["O", 0.6512, 0.766, 0.7175], ["O", 0.8018, 0.2027, 0.8274], ["O", 0.3157, 0.3927, 0.7706], ["O", 0.5305, 0.0251, 0.8181], ["O", 0.7965, 0.6753, 0.3093], ["O", 0.7262, 0.032, 0.739], ["O", 0.7694, 0.9777, 0.5316], ["Hf", 0.084, 0.525, 0.3843], ["O", 0.4432, 0.9787, 0.5938], ["O", 0.9824, 0.0833, 0.806], ["Hf", 0.6423, 0.6983, 0.7888], ["O", 0.652, 0.1028, 0.3413], ["Al", 0.8829, 0.5858, 0.3236], ["O", 0.7777, 0.4083, 0.3008], ["O", 0.2738, 0.4662, 0.5789], ["Hf", 0.5254, 0.1923, 0.616], ["O", 0.3981, 0.7335, 0.6268], ["O", 0.5423, 0.9501, 0.4904], ["Al", 0.7564, 0.5231, 0.645], ["Hf", 0.3951, 0.5692, 0.384], ["Al", 0.223, 0.6746, 0.2863], ["O", 0.1139, 0.4837, 0.648], ["O", 0.5719, 0.7016, 0.5411], ["O", 0.6678, 0.1716, 0.662], ["O", 0.5613, 0.2958, 0.3864], ["O", 0.9474, 0.3331, 0.3664], ["O", 0.8782, 0.5249, 0.3915], ["O", 0.6048, 0.4997, 0.766], ["Hf", 0.748, 0.0566, 0.4622], ["Hf", 0.2768, 0.5535, 0.7825], ["O", 0.2463, 0.0431, 0.6007], ["O", 0.2112, 0.9935, 0.3385], ["Hf", 0.8946, 0.3233, 0.6593], ["O", 0.9302, 0.805, 0.4004], ["O", 0.8464, 0.4484, 0.6107], ["H", 0.9137, 0.0567, 0.3336], ["H", 0.2957, 0.9026, 0.3169], ["H", 0.2784, 0.7131, 0.1964], ["H", 0.7242, 0.3806, 0.2686], ["H", 0.181, 0.9752, 0.7991], ["H", 0.9218, 0.9675, 0.9166], ["H", 0.5149, 0.9337, 0.8286], ["H", 0.6195, 0.0992, 0.8347]]}, "structure_after_r2scan": {"lattice_angstrom": [[11.0, 0.0, 0.0], [-5.5, 9.526, 0.0], [0.0, 0.0, 25.251]], "sites_fractional": [["Mo", 0.1327, 0.6121, 0.0526], ["S", 0.7997, 0.2797, 0.9911], ["S", 0.7997, 0.2792, 0.1149], ["Mo", 0.3, 0.9469, 0.0529], ["S", 0.966, 0.6128, 0.991], ["S", 0.9671, 0.6125, 0.1149], ["Mo", 0.1331, 0.1121, 0.053], ["S", 0.7978, 0.7765, 0.9925], ["S", 0.8, 0.7792, 0.1154], ["Mo", 0.2993, 0.4458, 0.0529], ["S", 0.9666, 0.1132, 0.9916], ["S", 0.9666, 0.1128, 0.115], ["Mo", 0.4672, 0.7792, 0.0526], ["S", 0.1328, 0.4455, 0.9908], ["S", 0.1326, 0.4458, 0.1147], ["Mo", 0.4665, 0.2792, 0.0532], ["S", 0.1336, 0.9458, 0.9913], ["S", 0.1335, 0.9461, 0.1151], ["Mo", 0.6321, 0.6117, 0.0539], ["S", 0.2996, 0.2789, 0.9912], ["S", 0.2995, 0.2793, 0.1148], ["Mo", 0.7997, 0.9457, 0.0533], ["S", 0.4668, 0.612, 0.9912], ["S", 0.4651, 0.6124, 0.1151], ["Mo", 0.6332, 0.1127, 0.0529], ["S", 0.3, 0.7797, 0.9909], ["S", 0.3004, 0.7801, 0.1135], ["Mo", 0.7998, 0.4461, 0.0532], ["S", 0.4667, 0.1131, 0.991], ["S", 0.4668, 0.1128, 0.1149], ["Mo", 0.9669, 0.7794, 0.0532], ["S", 0.633, 0.4462, 0.9915], ["S", 0.633, 0.4451, 0.1153], ["Mo", 0.9663, 0.2795, 0.0531], ["S", 0.6339, 0.9462, 0.991], ["S", 0.6329, 0.9458, 0.1148], ["O", 0.856, 0.7564, 0.7967], ["O", 0.0688, 0.6413, 0.3162], ["O", 0.6647, 0.2317, 0.5573], ["O", 0.2089, 0.4738, 0.4315], ["O", 0.9259, 0.979, 0.3313], ["Al", 0.2796, 0.4667, 0.6531], ["Hf", 0.5547, 0.4291, 0.4458], ["O", 0.6708, 0.8729, 0.6269], ["O", 0.1453, 0.8549, 0.702], ["O", 0.6124, 0.6142, 0.4077], ["O", 0.9047, 0.7963, 0.5093], ["O", 0.7185, 0.6226, 0.5981], ["O", 0.1781, 0.2024, 0.5301], ["Al", 0.9468, 0.9225, 0.8318], ["O", 0.6038, 0.3916, 0.6654], ["Hf", 0.4807, 0.51, 0.5677], ["O", 0.8409, 0.3642, 0.7315], ["Hf", 0.3368, 0.8576, 0.4644], ["Hf", 0.5342, 0.8718, 0.5655], ["Al", 0.7435, 0.4565, 0.756], ["O", 0.4175, 0.1396, 0.6881], ["O", 0.1685, 0.7481, 0.6102], ["O", 0.976, 0.1772, 0.4722], ["O", 0.2586, 0.5762, 0.3355], ["O", 0.9673, 0.9248, 0.8995], ["Hf", 0.5788, 0.1031, 0.7327], ["O", 0.3448, 0.6136, 0.7083], ["O", 0.8761, 0.1627, 0.6199], ["Hf", 0.9804, 0.1542, 0.5547], ["O", 0.9944, 0.3576, 0.5504], ["O", 0.7413, 0.4972, 0.4845], ["Hf", 0.3586, 0.1499, 0.3899], ["O", 0.773, 0.2605, 0.4549], ["Al", 0.3079, 0.1519, 0.5346], ["O", 0.9774, 0.234, 0.7078], ["O", 0.1422, 0.7237, 0.4322], ["Al", 0.8156, 0.0716, 0.8053], ["O", 0.5524, 0.748, 0.334], ["Al", 0.0621, 0.973, 0.3685], ["O", 0.9501, 0.9814, 0.6025], ["O", 0.1541, 0.1178, 0.4112], ["Al", 0.2693, 0.9104, 0.5782], ["O", 0.4185, 0.0038, 0.4046], ["O", 0.3808, 0.2184, 0.4672], ["O", 0.4169, 0.4617, 0.4887], ["O", 0.2611, 0.1539, 0.754], ["O", 0.249, 0.2964, 0.676], ["O", 0.4565, 0.3068, 0.5673], ["O", 0.8543, 0.6054, 0.7068], ["Hf", 0.7595, 0.3018, 0.3745], ["O", 0.2424, 0.6381, 0.2247], ["O", 0.0903, 0.3968, 0.7955], ["Hf", 0.1973, 0.0509, 0.6815], ["O", 0.0101, 0.0202, 0.707], ["Hf", 0.1544, 0.5739, 0.5694], ["O", 0.4732, 0.5453, 0.6477], ["Hf", 0.2044, 0.2901, 0.4551], ["O", 0.5857, 0.2797, 0.7652], ["Al", 0.9198, 0.3772, 0.7958], ["O", 0.7122, 0.9358, 0.404], ["O", 0.1037, 0.9077, 0.8096], ["O", 0.2701, 0.9695, 0.5123], ["Hf", 0.8269, 0.3864, 0.5268], ["Hf", 0.8417, 0.0187, 0.6777], ["Hf", 0.0083, 0.7227, 0.7633], ["O", 0.8931, 0.5266, 0.8039], ["O", 0.4317, 0.9086, 0.7161], ["O", 0.4142, 0.7565, 0.4178], ["Hf", 0.942, 0.6797, 0.4607], ["Hf", 0.4505, 0.3375, 0.7286], ["Hf", 0.2652, 0.7526, 0.6853], ["O", 0.0106, 0.5872, 0.5166], ["O", 0.3546, 0.8586, 0.3091], ["O", 0.4649, 0.6793, 0.8182], ["Al", 0.5298, 0.7234, 0.6682], ["O", 0.366, 0.3724, 0.3914], ["Hf", 0.5267, 0.9123, 0.3612], ["Hf", 0.7474, 0.7806, 0.361], ["O", 0.1688, 0.6684, 0.7589], ["Hf", 0.1257, 0.2372, 0.7545], ["O", 0.7531, 0.9016, 0.8302], ["Hf", 0.7931, 0.8132, 0.5653], ["O", 0.3223, 0.744, 0.5307], ["O", 0.6602, 0.7821, 0.7177], ["O", 0.811, 0.2183, 0.8279], ["O", 0.3246, 0.4086, 0.7701], ["O", 0.5365, 0.0367, 0.8198], ["O", 0.8014, 0.6816, 0.3111], ["O", 0.7333, 0.0453, 0.7408], ["O", 0.7787, 0.9906, 0.5324], ["Hf", 0.0937, 0.5377, 0.3863], ["O", 0.4495, 0.9901, 0.5952], ["O", 0.9913, 0.0973, 0.8071], ["Hf", 0.6512, 0.714, 0.789], ["O", 0.6626, 0.1115, 0.346], ["Al", 0.8918, 0.5958, 0.3249], ["O", 0.7852, 0.4176, 0.3022], ["O", 0.2822, 0.4796, 0.5795], ["Hf", 0.5336, 0.2042, 0.6171], ["O", 0.405, 0.744, 0.6275], ["O", 0.5512, 0.9636, 0.4916], ["Al", 0.7662, 0.5369, 0.6453], ["Hf", 0.4042, 0.5798, 0.3873], ["Al", 0.2319, 0.6811, 0.2878], ["O", 0.1213, 0.4946, 0.6488], ["O", 0.5791, 0.7141, 0.5419], ["O", 0.6757, 0.1834, 0.6633], ["O", 0.57, 0.3072, 0.3874], ["O", 0.9572, 0.3462, 0.3678], ["O", 0.8876, 0.537, 0.3932], ["O", 0.6137, 0.5159, 0.7658], ["Hf", 0.7563, 0.0672, 0.4629], ["Hf", 0.2854, 0.5685, 0.7833], ["O", 0.2561, 0.0583, 0.6019], ["O", 0.2207, 0.0053, 0.3392], ["Hf", 0.9013, 0.3342, 0.6601], ["O", 0.9387, 0.8155, 0.4012], ["O", 0.8561, 0.4622, 0.6112], ["H", 0.9236, 0.0652, 0.3284], ["H", 0.3045, 0.9113, 0.3174], ["H", 0.2708, 0.7016, 0.1953], ["H", 0.7145, 0.3945, 0.2757], ["H", 0.1896, 0.9928, 0.7997], ["H", 0.8947, 0.9347, 0.9166], ["H", 0.52, 0.9453, 0.831], ["H", 0.6206, 0.1101, 0.8384]]}, "definitions": "The barrier for holes is the channel's valence edge less the insulator's, and that for electrons is the insulator's conduction edge less the channel's. By our own rule, the glass's valence edge passes over one filled level for every 20 anions, which in oxides usually puts it 0.2 to 0.7 eV under the highest, and with nitrogen can put it further. Its conduction edge passes over up to as many empty levels that are spread over fewer than ten atoms.", "run_times": ["r²SCAN and HSE06 on the channel in our DFT code, 2 runs (3 to 12 atoms): 8 to 30 s each on 16 vCPUs (AMD EPYC, Intel Xeon).", "melt, quench and vibrations of the glass with PET-MAD, 6 runs (114 atoms): 2,317 to 2,909 s each on 4 vCPUs (AMD EPYC).", "r²SCAN relaxation of the glass in our DFT code, 6 runs (114 atoms): 196 to 564 s each on 16 vCPUs (AMD EPYC, Intel Xeon).", "levels of the glass in our DFT code, once with HSE06 and twice with dielectric-dependent PBE0, 6 runs (114 atoms): 466 to 752 s each on 16 vCPUs (AMD EPYC).", "melt and quench of the film with PET-MAD, 16 runs (126 atoms): 945 to 2,497 s each on 4 vCPUs (AMD EPYC, Intel Xeon).", "relaxation of the sheet on the film with PET-MAD and D3, 16 runs (162 atoms): 515 to 1,182 s each on 4 vCPUs (AMD EPYC).", "r²SCAN+rVV10 relaxation of the stack in our DFT code, 16 runs (162 atoms): 81 to 171 s each on 16 vCPUs (AMD EPYC, Intel Xeon)."]}